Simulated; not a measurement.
{"formula": "Pd2B", "space_group": "Pnnm", "property": "vacancy", "of": {"defect": "B vacancy", "charge": 0}, "method": {"name": "r²SCAN supercell, relaxed in a fixed cell", "program": "dft", "known_error": "In 25 pure metals the vacancy's energy was 0.3 eV from the measured one on average and up to 1.1 eV off; no alloy or metallic compound was checked, and of magnetic compounds only two oxides, whose O vacancies were 0.3 and 0.9 eV too high."}, "notes": ["It is in a supercell of 48 atoms that repeats every 9.4 Å.", "In the compound the chemical potential of B is at most its element's, and wherever it is lower, the vacancy costs less by as much."], "values": {"formation_energy_with_its_atom_put_in_its_element_eV": 0.53, "the_same_with_no_atom_moved_eV": 0.7, "element_as": "α-rhombohedral B (space group R-3m)", "change_of_net_moment_muB": 0.0}, "structure": {"cell": {"a": 4.701, "b": 5.147, "c": 3.145}, "sites": [["Pd", "4g", 0.2547, 0.3437, 0], ["B", "2a", 0, 0, 0]], "relaxed_in": "r²SCAN", "starting_structure": "a measured one from the Crystallography Open Database"}, "ground_state": {"method": "r²SCAN", "program": "dft", "energy_above_hull_meV_per_atom": 0, "magnetic_order": "none"}, "notes_on_the_results": {"notes": ["Relaxing moves the nearest atoms: 6 Pd by 0.04 Å inwards on average.", "A learned potential (PET-OMat) gave DFT its first guess, and found no other low minimum by pushing the atoms around this vacancy."]}, "run_times": {"this_property": ["The learned potential PET-OMat, relaxations of a supercell with a vacancy (47 atoms, 1 defect position): 23 s on 16 vCPUs (AMD EPYC).", "r²SCAN relaxation in a fixed cell, 2 runs (3×3×3 k-mesh): 29 s (47 atoms, 4 steps) and 40 s (48 atoms, 5 steps) on 16 vCPUs (AMD EPYC).", "r²SCAN single point, 4 runs (47 atoms): from 17 s (3×3×3 k-mesh) to 95 s (6×6×6 k-mesh) on 16 vCPUs, summing to 2.9 min.", "r²SCAN single point, 2 runs (6 atoms): 5 s (216 k-points) and 13 s (1,728 k-points) on 4 vCPUs (AMD EPYC).", "Together these used 72 vCPU-minutes.", "Its runs, timed or not, include those on the perfect crystal, but not any shared ones behind its element's energy."]}}